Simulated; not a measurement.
{"formula": "C19H16FeOS", "space_group": "P1", "property": "band gap", "method": {"name": "HSE06, without phonons or spin–orbit coupling, but for the values that name the coupling", "program": "dft", "known_error": ""}, "notes": ["If this gap lies between the filled and the empty d levels of Fe, HSE06 may overstate it, since in pyrite it sets such levels over 1 eV farther apart than GW does (Zhang and Jiang, 2021, Front. Chem. 9, 747972).", "Coordinates of k are in the reciprocal axes of the conventional cell."], "structure": {"cell": {"a": 7.379, "b": 9.562, "c": 11.251, "alpha": 96.63, "beta": 103.26, "gamma": 109.25}, "sites": [["Fe", "1a", -0.0061, -0.0018, -0.0028], ["Fe", "1a", 0.287, 0.5421, 0.5981], ["H", "1a", 0.0506, 0.6987, 0.6554], ["H", "1a", 0.0943, 0.3533, 0.3637], ["H", "1a", 0.1308, 0.2775, 0.1582], ["H", "1a", 0.1517, 0.2773, 0.6859], ["H", "1a", 0.1372, 0.6497, 0.3925], ["H", "1a", 0.1661, 0.7332, 0.075], ["H", "1a", 0.1821, 0.9724, 0.6544], ["H", "1a", 0.2068, 0.6147, 0.181], ["H", "1a", 0.3113, 0.2043, 0.9357], ["H", "1a", 0.3328, 0.936, 0.9781], ["H", "1a", 0.4014, 0.7903, 0.1912], ["H", "1a", 0.4133, 0.7672, 0.8154], ["H", "1a", 0.4366, 0.3378, 0.4945], ["H", "1a", 0.4777, 0.1524, 0.1467], ["H", "1a", 0.5043, 0.8143, 0.5451], ["H", "1a", 0.4919, 0.603, 0.2744], ["H", "1a", 0.5446, 0.0653, 0.7514], ["H", "1a", 0.6268, 0.4131, 0.7109], ["H", "1a", 0.6144, 0.8509, 0.0247], ["H", "1a", 0.6913, 0.6228, 0.61], ["H", "1a", 0.7197, 0.8506, 0.7644], ["H", "1a", 0.7608, 0.5098, 0.3441], ["H", "1a", 0.7231, 0.8498, 0.4057], ["H", "1a", 0.7825, 0.1486, 0.6262], ["H", "1a", 0.7386, 0.15, 0.0233], ["H", "1a", 0.9218, 0.4234, 0.1946], ["H", "1a", 0.8941, 0.7776, 0.4918], ["H", "1a", 0.8789, 0.9509, 0.558], ["H", "1a", 0.8836, 0.3958, 0.5742], ["H", "1a", 0.9233, 0.7952, 0.1604], ["H", "1a", 0.933, 0.1524, 0.8086], ["H", "1a", 0.9677, 0.7188, 0.8716], ["C", "1a", 0.0089, 0.8376, 0.8693], ["C", "1a", 0.0272, 0.4574, 0.6423], ["C", "1a", 0.033, 0.1603, 0.1427], ["C", "1a", 0.0948, 0.0438, 0.1875], ["C", "1a", 0.1154, 0.6179, 0.6846], ["C", "1a", 0.1675, 0.395, 0.7001], ["C", "1a", 0.1913, 0.0945, 0.9033], ["C", "1a", 0.2025, 0.9529, 0.9251], ["C", "1a", 0.2056, 0.0048, 0.4714], ["C", "1a", 0.2273, 0.4494, 0.4153], ["C", "1a", 0.2498, 0.6054, 0.4313], ["C", "1a", 0.2762, 0.6939, 0.1273], ["C", "1a", 0.2816, 0.0081, 0.5972], ["C", "1a", 0.2942, 0.0704, 0.2699], ["C", "1a", 0.3087, 0.6546, 0.7687], ["C", "1a", 0.3374, 0.0542, 0.3982], ["C", "1a", 0.3422, 0.5172, 0.7795], ["C", "1a", 0.4092, 0.4409, 0.486], ["C", "1a", 0.4454, 0.6931, 0.5123], ["C", "1a", 0.4663, 0.127, 0.2362], ["C", "1a", 0.4869, 0.5678, 0.0811], ["C", "1a", 0.4889, 0.0611, 0.6525], ["C", "1a", 0.5165, 0.4962, 0.8582], ["C", "1a", 0.5437, 0.5914, 0.5462], ["C", "1a", 0.5448, 0.103, 0.457], ["C", "1a", 0.557, 0.5654, 0.2062], ["C", "1a", 0.5699, 0.5137, 0.9924], ["C", "1a", 0.6225, 0.1079, 0.5836], ["C", "1a", 0.637, 0.44, 0.8086], ["C", "1a", 0.7124, 0.5131, 0.2462], ["C", "1a", 0.7295, 0.4653, 0.0377], ["C", "1a", 0.7613, 0.9347, 0.0727], ["C", "1a", 0.8022, 0.4643, 0.1636], ["C", "1a", 0.8269, 0.0928, 0.0724], ["C", "1a", 0.8699, 0.8803, 0.4715], ["C", "1a", 0.8776, 0.9075, 0.8119], ["C", "1a", 0.9259, 0.9045, 0.1429], ["C", "1a", 0.9903, 0.0663, 0.8336], ["O", "1a", 0.0091, 0.9585, 0.4111], ["O", "1a", 0.3424, 0.6219, 0.037], ["S", "1a", 0.6812, 0.1602, 0.3531], ["S", "1a", 0.816, 0.4074, 0.9173]], "relaxed_in": "r²SCAN+rVV10", "starting_structure": "a measured one from the Crystallography Open Database"}, "values": {"band_gap_eV": 3.9, "gap_type": "direct", "valence_top_at": "zone-boundary point k = (0.5, 0, 0)", "conduction_bottom_at": "zone-boundary point k = (0.5, 0, 0)", "least_direct_gap_eV": 3.9, "band_gap_with_spin_orbit_eV": 3.88}, "ground_state": {"method": "r²SCAN+rVV10", "program": "dft", "energy_above_hull_meV_per_atom": 226, "band_gap_eV": 2.73, "magnetic_order": "none"}, "notes_on_the_results": {"notes": ["The gap with spin–orbit coupling is HSE06's, less the 0.02 eV that the coupling takes from the gap in r²SCAN on this structure."]}, "run_times": {"this_property": ["HSE06 single point with band energies (76 atoms, 12 k-points, bands at 7 k-points): 1.8 min on 32 vCPUs (Intel Xeon).", "r²SCAN single point, 2 runs (76 atoms): 20 s (18 k-points) and 38 s (60 k-points) on 16 vCPUs (AMD EPYC).", "r²SCAN single point with band energies, 2 runs (76 atoms, 18 k-points): 35 s (bands at 31 k-points) and 89 s (bands at 95 k-points) on 16 vCPUs (AMD EPYC).", "r²SCAN+SOC single point with band energies (76 atoms, 18 k-points, with a search for the band edges over many further k-points): 3.2 min on 16 vCPUs (AMD EPYC).", "Together these used 2.6 vCPU-hours.", "Of these, the runs added for a study of the band edges with spin–orbit coupling (methods run: r²SCAN, r²SCAN+SOC) used 1.7 vCPU-hours.", "A calculation may also rest on runs that weren't added for it."]}}